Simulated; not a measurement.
{"formula": "Ho3Ru4Si12", "space_group": "Cmce", "property": "electric field gradients and quadrupole couplings", "method": {"name": "r²SCAN", "program": "our DFT code", "known_error": "In our tests on 74 crystals, 83 quadrupole couplings of various elements lay typically 10% from the measured ones, and within 25% four times in five, though small ones can be far off."}, "notes": ["The gradients are for atoms at rest. Vzz is the tensor's principal value of largest size. A coupling is the size of eQVzz/h, for the isotope's tabulated quadrupole moment Q (Stone, IAEA, INDC(NDS)-0833, 2021). A site's number counts its element's sites in the structure's order.", "In our tests on five metals of lanthanides with 4f in the core, each relaxed in both codes, our DFT code's and VASP's gradients at atoms other than the lanthanide and Pt differed by up to a quarter, and small ones and their asymmetries by more.", "Any hyperfine field from the 4f moments of Ho is left out.", "The remaining notes are on the crystal's structure and ground state.", "Ho is calculated as trivalent, with its 4f electrons held in the core, so their moment and levels are left out. Its PAW file is pslibrary's, regenerated with an added f projector that was set by agreement with VASP."], "caution": "Some of these results are doubtful; see the notes after them.", "values": {"sites": {"Ho1": {"Vzz_1e21_V_per_m2": null}, "Ho2": {"Vzz_1e21_V_per_m2": null}, "Ru1": {"Vzz_1e21_V_per_m2": -3.97, "asymmetry": 0.27, "Vzz_axis": "along a (towards a neighbouring Si)", "isotope": "101Ru", "quadrupole_coupling_size_MHz": 44.1, "highest_NQR_line_MHz": 13.1}, "Ru2": {"Vzz_1e21_V_per_m2": 4.14, "asymmetry": 0.85, "Vzz_axis": "at 90° to its shortest bond (to Si)", "isotope": "101Ru", "quadrupole_coupling_size_MHz": 46.1, "highest_NQR_line_MHz": 12.5}, "Si1": {"Vzz_1e21_V_per_m2": -2.59, "asymmetry": 0.77}, "Si2": {"Vzz_1e21_V_per_m2": -6.77, "asymmetry": 0.68}, "Si3": {"Vzz_1e21_V_per_m2": -4.07, "asymmetry": 0.55}, "Si4": {"Vzz_1e21_V_per_m2": -4.13, "asymmetry": 0.56}}}, "structure": {"cell": {"a": 18.423, "b": 8.083, "c": 8.087}, "sites": [["Ho", "4a", 0, 0, 0], ["Ho", "8e", 0.25, 0.2468, 0.25], ["Ru", "8d", 0.1691, 0, 0], ["Ru", "8f", 0, 0.1272, 0.6274], ["Si", "8d", 0.2945, 0, 0], ["Si", "8f", 0, 0.1663, 0.334], ["Si", "16g", 0.1172, 0.0041, 0.7274], ["Si", "16g", 0.1172, 0.2275, 0.5054]], "relaxed_in": "r²SCAN", "starting_structure": "a calculated one from the Materials Project"}, "ground_state": {"method": "r²SCAN", "program": "our DFT code", "energy_above_hull_meV_per_atom": 4, "magnetic_order_without_4f_moments": "none"}, "notes_on_the_results": {"notes": ["In 10²¹ V/m², Vzz comes out as −4.9 (asymmetry 0.03) at Ho1 and +8.49 (asymmetry 0.09) at Ho2. That isn't given as a value, since the 4f electrons are frozen as a round shell, which leaves out their own gradient.", "By Löwdin's projections, Ru1's d orbitals hold 7.61 electrons, and dxy + dx²−y² − (dxz + dyz)/2 − dz² is −0.10, with z along the axis of Vzz; Ru2's d orbitals hold 7.61 electrons, and dxy + dx²−y² − (dxz + dyz)/2 − dz² is +0.08, with z along the axis of Vzz. These counts move charge from anions to cations, so they compare only between sites with like neighbours, and to about 0.03 electron. A positive imbalance makes Vzz more positive, but uneven p orbitals, which aren't counted, often outweigh it.", "At Si1, Si2, Si3 and Si4, a coarser mesh of k-points may change the gradient by up to a quarter, or by 0.04 × 10²¹ V/m² where it is small.", "Where the asymmetry is near 1, Vzz's sign and axis say little."]}, "run_times": {"this_property": ["Our DFT code, r²SCAN single point with electric field gradients, 2 runs (38 atoms): 18 s (90 k-points) and 35 s (200 k-points) on 16 vCPUs (AMD EPYC).", "Our DFT code, r²SCAN single point (38 atoms, 144 k-points): 39 s on 16 vCPUs (AMD EPYC).", "Together these used 25 vCPU-minutes."]}}